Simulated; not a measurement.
{"formula": "Cs3Na2Br5", "space_group": "Immm", "property": "refractive index and optical absorption", "method": {"name": "r²SCAN+rVV10 by independent particles, moved to HSE06's gap, without excitons, local fields, phonons or spin–orbit coupling", "program": "dft", "known_error": "In our tests on 54 crystals with direct gaps over 1.2 eV, it missed the refractive index measured below the gap by 3% on average, while Abbe numbers were about a quarter too high, and absorption near the edge was often only half the measured."}, "notes": ["The onsets rest on HSE06's gap, which is too narrow in such halides, and leave out excitons, which lower a real edge and so take back part of that error. In our tests on five, that gap lay from 1.5 eV under the measured edge of absorption to 0.3 above it.", "The remaining notes are on the crystal's structure and ground state.", "The gap of a halide in r²SCAN+rVV10 is typically 25 to 35% too narrow, by our tests."], "caution": "Some of these results are doubtful; see the notes after them.", "values": {"refractive_index_at_long_wavelengths": 1.69, "electronic_permittivity": 2.87, "refractive_index_at_589_nm": 1.72, "birefringence_at_long_wavelengths": 0.001, "birefringence_at_589_nm": 0.001, "abbe_number": 37, "onset_of_direct_absorption_at_1_per_μm_eV": 5.5, "onset_above_band_gap_eV": 0.12, "onset_of_direct_absorption_at_10_per_μm_eV": 6.33, "direct_absorption_at_589_nm_per_μm": 0, "efficiency_of_an_ideal_solar_cell_0.5_μm_thick_by_direct_absorption_percent": 0.0}, "structure": {"cell": {"a": 4.402, "b": 5.913, "c": 27.177}, "sites": [["Cs", "2a", 0, 0, 0], ["Cs", "4j", 0.5, 0, 0.3888], ["Na", "4j", 0.5, 0, 0.2146], ["Br", "2c", 0.5, 0.5, 0], ["Br", "4i", 0, 0, 0.2816], ["Br", "4j", 0.5, 0, 0.1101]], "relaxed_in": "r²SCAN+rVV10", "starting_structure": "a calculated one, made by putting other elements into a structure from the Materials Project or the Crystallography Open Database and relaxing it with the learned potential PET-OMat"}, "ground_state": {"method": "r²SCAN+rVV10", "program": "dft", "energy_above_hull_meV_per_atom": 23, "magnetic_order": "none"}, "notes_on_the_results": {"notes": ["Every transition is moved up by 0.60 eV, which makes the least direct gap 5.38 eV, as in HSE06. That is also its band gap.", "The transition across r²SCAN+rVV10's least direct gap, at Γ, is allowed: its Kane energy 2|p|²/m is 1.86 eV, as a mean over polarisations (0.00 along a, 5.6 along b and 0.00 along c).", "Some polarisation reaches 1 per μm at 5.40 eV, and at 5.56 eV all of them do, a spread of 0.16 eV. By axis, it is first reached at 5.52 eV along a, 5.40 eV along b and 5.56 eV along c.", "Up to 12 eV, the mean ε₂, smoothed by 0.1 eV, has peaks of 4.1 at 7.7 eV and 4.1 at 9.8 eV.", "Spin–orbit coupling, which is left out, narrows the least direct gap by 0.16 eV, and may move the onsets by as much."]}, "run_times": {"this_property": ["HSE06 single point with band energies (10 atoms, 25 k-points, bands at 5 k-points): 14 s on 16 vCPUs (Intel Xeon).", "r²SCAN+rVV10 single point with independent-particle optics (10 atoms, 49 k-points, 101 bands, k·p interpolation between the k-points): 39 s on 4 vCPUs (Intel Xeon).", "r²SCAN+rVV10 single point with independent-particle optics (10 atoms, 49 k-points, 1 k-point for the optics, 33 empty bands): 33 s on 4 vCPUs (Intel Xeon).", "Together these used 8.5 vCPU-minutes."]}}